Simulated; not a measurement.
{"formula": "K2AgVS4", "space_group": "Fddd", "property": "an insulator's quasiparticle gap, with spin–orbit coupling", "method": {"name": "G₀W₀ with spin–orbit coupling, starting from the crystal as relaxed in r²SCAN+rVV10", "program": "dft", "run_in": "G₀W₀ with spin–orbit coupling", "as_run": ["G₀W₀ from r²SCAN, by the DFT code, on the structure that r²SCAN+rVV10 relaxed in the DFT code, with the screening's full dependence on frequency and without phonons. Each band edge is then moved as spin–orbit coupling moves it in r²SCAN."], "by_quantity": ["band gap, least direct gap: G₀W₀ from r²SCAN, plus r²SCAN's shift by spin–orbit coupling"], "in_general": "One step of many-body perturbation theory corrects the band edges, usually r²SCAN's. With elements beyond Ni, each then moves as spin–orbit coupling moves it in r²SCAN. Excitons and phonons are left out. On 23 heavy-atom crystals it missed measured gaps by 0.2 eV on average and 0.9 at worst, mostly too wide. Beyond those, CsF's was 0.8 too narrow. Copper's filled d levels make gaps about 1 eV too narrow, probably partly because our basis is incomplete. The DFT code calculates the quasiparticle levels, and r²SCAN's with and without the coupling. Our own scripts extrapolate the first in plane waves and k-points, interpolate them onto the crystal's denser bands, and add the coupling's effect.", "caveats": ["No parameter was fitted to measurement, but r²SCAN is G₀W₀'s usual start here because it came nearest to measured gaps in tests, which may have included this crystal."]}, "notes": ["G₀W₀ from r²SCAN, by the DFT code, on the structure that r²SCAN+rVV10 relaxed in the DFT code, with the screening's full dependence on frequency and without phonons. Each band edge is then moved as spin–orbit coupling moves it in r²SCAN."], "caution": "Some of these results are doubtful; see the notes after them.", "structure": {"origin_choice": 2, "cell": {"a": 5.765, "b": 12.811, "c": 21.943}, "sites": [["K", "16g", 0.125, 0.125, 0.443], ["Ag", "8a", 0.125, 0.125, 0.125], ["V", "8b", 0.125, 0.125, 0.625], ["S", "32h", 0.0787, 0.2733, 0.9332]], "relaxed_in": "r²SCAN+rVV10", "starting_structure": "a measured one from the Crystallography Open Database"}, "values": {"band_gap_by_G₀W₀_plus_r²SCAN's_shift_by_spin–orbit_coupling_in_eV": 2.68, "least_direct_gap_by_G₀W₀_plus_r²SCAN's_shift_by_spin–orbit_coupling_in_eV": 2.72, "excess_of_the_least_direct_gap_over_the_band_gap_by_G₀W₀_plus_r²SCAN's_shift_by_spin–orbit_coupling_in_eV": 0.04}, "notes_on_the_results": {"notes": ["Band gap in G₀W₀, with spin–orbit coupling: 2.68 eV, indirect, from a point near k = (0.49, 0, 0) to Γ. The least direct gap is 2.72 eV, at a point near k = (0.49, 0, 0). Other k-points, in another valley or along a flat band, lie so near an edge in energy that whether the gap is direct is too close to tell. Taken at face value, the conduction band is 0.03 eV higher at the zone-boundary point k = (0, 0, 1) than at Γ. Here k is in the reciprocal axes of the conventional cell. Without the coupling the band gap is 2.68 eV. The steps and the error that follow are of that gap.", "In r²SCAN without rVV10, G₀W₀'s two edge states lie 1.54 eV apart. With bare exact exchange in place of r²SCAN's exchange and correlation they would lie 10.9 eV apart, so screening takes back 8.2 eV. The quasiparticles' weights Z are 0.74 at the top and 0.70 at the bottom.", "Convergence: 15 k-points, with the screening and the empty bands cut off at 100 eV, give an unconverged 2.98 eV. Extrapolating the mesh, from 9 and 15 points, changes that by −0.02 eV. Extrapolating the basis, by runs with harder PAW files and cutoffs of up to 260 eV on a coarser mesh, and by a remainder that is fitted to higher cutoffs in small cells, changes it by −0.27 eV. An edge lies between the mesh's points, where the correction is interpolated. The numerical error is about ±0.07 eV, mostly from the basis."], "on_the_method": {"caveats": ["An edge lies between the mesh's points, where the correction is interpolated. The numerical error is about ±0.07 eV, mostly from the basis."], "uncertainty_of_the_calculation": {"band gap": "0.07 eV"}}}, "run_times": {"this_calculation": ["G₀W₀@r²SCAN quasiparticle energies with their ground state, 3 runs (16 atoms): from 22 s (3 k-points, 994 bands, 100 eV screening cutoff) to 44 s (9 k-points, 994 bands, 100 eV screening cutoff) on 4 vCPUs (AMD EPYC), summing to 1.8 min.", "G₀W₀@r²SCAN quasiparticle energies with their ground state, 2 runs (16 atoms): 19 s (15 k-points, 994 bands, 100 eV screening cutoff) and 21 s (3 k-points, 2,024 bands, 165 eV screening cutoff) on 16 vCPUs.", "G₀W₀@r²SCAN quasiparticle energies with their ground state (16 atoms, 3 k-points, 3,931 bands, 260 eV screening cutoff): 57 s on 60 vCPUs (AMD EPYC).", "r²SCAN+rVV10 single point with band energies, 2 runs (16 atoms, 32 k-points): 10 s (bands at 5 k-points) and 10 s (bands at 2 k-points) on 4 vCPUs (AMD EPYC).", "r²SCAN single point, 2 runs (16 atoms): 11 s (32 k-points) and 20 s (120 k-points) on 4 vCPUs (AMD EPYC).", "r²SCAN single point with band energies (16 atoms, 32 k-points, bands at 43 k-points): 10 s on 16 vCPUs (AMD EPYC).", "r²SCAN single point with band energies, 3 runs (16 atoms, 32 k-points): from 10 s (bands at 1 k-point) to 16 s (bands at 28 k-points) on 4 vCPUs (AMD EPYC), summing to 41 s.", "r²SCAN+SOC single point with band energies (16 atoms, 32 k-points, with a search for the band edges over many further k-points): 14 s on 16 vCPUs (AMD EPYC).", "Together these used 87 vCPU-minutes."]}}